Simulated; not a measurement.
{"formula": "Zr2Ir2Zn", "space_group": "Immm", "property": "electric field gradients and quadrupole couplings", "method": {"name": "r²SCAN", "program": "dft", "known_error": "These runs use's own PAW data, which differ from the ground state's."}, "notes": ["The gradients are for atoms at rest. Vzz is the tensor's principal value of largest size. A coupling is the size of eQVzz/h, for the isotope's tabulated quadrupole moment Q (Stone, IAEA, INDC(NDS)-0833, 2021).", "Spin–orbit coupling is left out, which can move the gradients at and beside Ir. In our tests it moved some heavy elements' by next to nothing, and Bi's in Bi₂Se₃ by over half."], "caution": "Some of these results are doubtful; see the notes after them.", "values": {"sites": {"Zr": {"Vzz_1e21_V_per_m2": -4.02, "asymmetry": 0.02, "isotope": "91Zr", "quadrupole_coupling_size_MHz": 17.1, "highest_NQR_line_MHz": 5.13}, "Ir": {"Vzz_1e21_V_per_m2": 29.0, "asymmetry": 0.86, "Vzz_axis": "along c", "isotope": "191Ir", "quadrupole_coupling_size_MHz": 572, "highest_NQR_line_MHz": 319}, "Zn": {"Vzz_1e21_V_per_m2": 11.4, "asymmetry": 0.67, "isotope": "67Zn", "quadrupole_coupling_size_MHz": 33.6, "highest_NQR_line_MHz": 9.38}}}, "structure": {"cell": {"a": 4.186, "b": 5.597, "c": 7.628}, "sites": [["Zr", "4i", 0, 0, 0.3015], ["Ir", "4g", 0, 0.2626, 0], ["Zn", "2b", 0, 0.5, 0.5]], "relaxed_in": "r²SCAN", "starting_structure": "a calculated one, made by putting other elements into a structure from the Materials Project or the Crystallography Open Database and relaxing it with the learned potential PET-OMat"}, "ground_state": {"method": "r²SCAN", "program": "dft", "energy_above_hull_meV_per_atom": 81, "magnetic_order": "none"}, "notes_on_the_results": {"notes": ["By Löwdin's projections in the DFT code, Ir's d orbitals hold 8.13 electrons, and dxy + dx²−y² − (dxz + dyz)/2 − dz² is −0.04, with z along the axis of Vzz. These counts move charge from anions to cations, so they compare only between sites with like neighbours, and to about 0.03 electron. A positive imbalance makes Vzz more positive, but uneven p orbitals, which aren't counted, often outweigh it.", "The gradient at Ir is less sure than the known error says.", "At Zr and Zn, a coarser mesh of k-points may change the gradient by up to a quarter, or by 0.04 × 10²¹ V/m² where it is small.", "Where the asymmetry is near 1, Vzz's sign and axis say little."]}, "run_times": {"this_property": ["r²SCAN single point with electric field gradients (5 atoms, 4,800 k-points): 2.2 min on 4 vCPUs (Intel Xeon).", "r²SCAN single point with electric field gradients on a coarser k-mesh as a check (5 atoms, 2,025 k-points): 46 s on 4 vCPUs (Intel Xeon).", "r²SCAN single point (5 atoms, 1,152 k-points): 22 s on 4 vCPUs (AMD EPYC).", "Together these used 13 vCPU-minutes."]}}